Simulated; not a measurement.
{"film": "amorphous In–Ga–Zn oxide (In:Ga:Zn = 5:1:6)", "defect": "one added H", "method": "Plane-wave PAW DFT in VASP 6.6.1, with the potentials In_d, Ga_d_GW, Zn, O and H, at 450 eV, in a periodic amorphous cell of about 72 metal atoms, made self-consistent at the one k-point (¼, ¼, ¼). Each run begins with a rough one in PBEsol, which in a charged cell gives a BRMIX warning, as it starts from neutral atoms. Every run is a single point at a structure that r²SCAN relaxed in our DFT code, in a cell that a learned potential had quenched. A defect's structure is a minimum from a search about one site. It needn't be the lowest there, nor its charge the stable one. The cell has one defect for about 100 O, and a uniform background cancels any charge. Its O are matched to the perfect film's by the least movement, which also names any vacant site, and a distance from the defect is from the nearest of that site and its H. The O K edge is the absorption of X-rays by one O's 1s electron, in the dipole approximation, as the mean of three polarisations. The cell is made self-consistent, without spin, with a whole 1s electron or half of one taken from that O and from the cell, in the meta-GGA r²SCAN or LAK. With that density held, the empty levels are found at four special k-points. A line's energy is its level, plus the cost in total energy of the whole hole in the same functional, plus one constant for each method, which puts crystalline ZnO's highest peak at 537.6 eV, the median of seven published spectra, which span 1.1 eV. Lines are Gaussians, 1 eV wide at half height, and there are no vibrations or excitations of a second electron. Everything is for 528 to 548 eV. The edge is where the cross-section first reaches 0.25 Mb, the mean energy is weighted by it, and a peak is a maximum that stands out by 3% of the highest. An initial-state shift is the depth of r²SCAN's 1s level with no hole, less the mean in the perfect cell. For that, the levels of the half of the atoms that lie furthest from the defect are aligned with the perfect cell's. The O is the hydroxyl's, or at a vacancy the one within 4 Å whose level the vacancy changes most, up or down. It's compared with the O at the same site of the perfect film. A film's spectrum would be the mean over all its O. The initial-state shifts aren't corrected for the charged defect's periodic images or background. In, Ga and Zn count as bonded to O within 2.65, 2.35 and 2.5 Å, and to H within 2.45, 2.2 and 2.25, and H to O within 1.3.", "film's_making": "The film is modelled by 7 cubic, periodic and stoichiometric cells of 162 atoms, with no surface and no hydrogen of their own. A learned potential cooled each from a melt, at 10 K/ps from 1,900 to 700 K, at no pressure. 1 more of this film's cells was dropped for beginning to crystallise. r²SCAN relaxed the cells to zero pressure, though a cube keeps a shear stress of about 1 GPa, and aged them: it put a vacancy (neutral, and +2) or a proton at each O, or a hydride beside each metal atom, relaxed, undid that and relaxed again, and kept any form that was over 0.04 eV lower with no O–O or metal–metal bond. A wider search can still find lower ones. A sputtered or ALD film isn't made so, and its structure may differ.", "known_errors": "At three sites in r²SCAN with a whole hole, a 3×3×3 mesh in place of the four k-points changed the cross-section by 1% on average, and moved the edge and peaks by at most 0.1 eV, though a faint peak can come or go. No larger cell was tried, and no second code has repeated a spectrum.", "lab_check": "Six measured peaks of crystalline β-Ga₂O₃, In₂O₃ and Mg(OH)₂ were compared with our nearest ones. On the scale that we had fixed beforehand, from the highest peaks of ZnO and MgO, r²SCAN's with a whole hole were 1.0 eV off on average, or 30% of the peaks' spacing, which misses our bar of 15%. That matched different peaks of MgO, so after seeing the spectra we set the scale here on ZnO alone. On it the miss is 0.5 eV (15%) with a whole hole in either functional, which is no fresh test. Half a hole does as well on the oxides, but gives no separate first peak in the hydroxide. The heights weren't checked, and we found no measured spectrum of a film like these or of a defect.", "series": "O K edges: added H atoms in amorphous In–Ga–Zn oxide (In:Ga:Zn = 5:1:6)", "cell": {"name": "cell 2, site 112", "atoms_with_no_defect": "In30 Ga6 Zn36 O90", "side_Å": 12.76, "film's_density_g/cm³": 6.14}, "charge": "+1", "hydrogen_is": "a hydroxyl", "atoms_within_4_Å_of_the_defect_or_described_below,_by_their_numbers_in_this_cell,_xyz_in_Å": "H 162: 0.00 0.00 0.00; O 76: 0.44 0.52 0.70; Zn 63: -0.74 2.17 0.67; O 132: -0.99 -0.74 -2.07; Zn 61: 0.99 -1.45 -1.85; In 19: 2.56 0.88 0.04; O 112: -1.48 2.17 -1.10; In 18: 0.82 -0.64 2.68; O 77: 2.55 -1.04 -0.87; Zn 71: -2.41 -0.60 1.63; O 161: -2.17 1.33 1.69; O 151: 1.70 1.66 -1.96; O 136: -2.08 -2.24 0.59; In 22: -2.50 0.66 -2.00; Zn 58: -0.03 2.41 -2.34; O 97: 0.85 -2.66 1.91; O 147: 2.74 -0.01 2.05; O 95: -1.26 -1.11 3.18; In 6: -1.93 -2.66 -1.55; O 91: 0.17 -3.29 -1.54; O 99: 0.46 1.16 3.77", "O": "atom 76", "is": "a hydroxyl's O", "neighbours_(and_how_many_O_each_metal_has)": "Zn at 2.03 Å (4 O), In at 2.25 Å (6 O), In at 2.33 Å (6 O); H at 0.971 Å", "from_the_defect_Å": 0.97, "in_the_perfect_film": "Zn at 1.90 Å (4 O), In at 2.10 Å (6 O), In at 2.16 Å (6 O)", "moved_from_there_Å": 0.07, "initial-state_shift_in_r²SCAN_eV": 1.19, "of_which_the_change_from_the_perfect_film_eV": 1.89, "absorption_in_the_perfect_film": {"cross-section_in_Mb_at_every_0.5_eV_from_528_eV": {"r²SCAN, whole hole": "0.00 0.00 0.00 0.01 0.03 0.08 0.16 0.28 0.41 0.60 0.89 1.11 1.03 0.80 0.60 0.49 0.49 0.63 0.75 0.77 0.81 0.78 0.62 0.49 0.44 0.43 0.43 0.41 0.39 0.37 0.35 0.33 0.31 0.30 0.30 0.30 0.31 0.34 0.38 0.40 0.41", "r²SCAN, half a hole": "0.00 0.00 0.01 0.03 0.07 0.13 0.22 0.29 0.40 0.56 0.85 1.15 1.16 0.93 0.72 0.60 0.63 0.76 0.82 0.88 0.99 0.96 0.79 0.64 0.59 0.59 0.56 0.53 0.49 0.45 0.43 0.40 0.36 0.35 0.34 0.33 0.35 0.38 0.42 0.44 0.43", "LAK, whole hole": "0.00 0.00 0.00 0.01 0.03 0.09 0.18 0.29 0.41 0.60 0.91 1.12 1.03 0.79 0.58 0.47 0.48 0.62 0.72 0.73 0.76 0.74 0.59 0.47 0.41 0.41 0.42 0.40 0.38 0.37 0.35 0.33 0.30 0.29 0.30 0.31 0.31 0.34 0.37 0.39 0.41"}, "peaks_in_eV_(and_Mb)": {"r²SCAN, whole hole": "533.6 (1.12), 538.2 (0.82)", "r²SCAN, half a hole": "533.7 (1.19), 538.2 (1.00)", "LAK, whole hole": "533.6 (1.13), 538.1 (0.77)"}, "edge_eV": {"r²SCAN, whole hole": 531.37, "r²SCAN, half a hole": 531.22, "LAK, whole hole": 531.34}, "mean_energy_eV": {"r²SCAN, whole hole": 538.23, "r²SCAN, half a hole": 538.34, "LAK, whole hole": 538.21}}, "absorption_with_the_defect": {"cross-section_in_Mb_at_every_0.5_eV_from_528_eV": {"r²SCAN, whole hole": "0.00 0.00 0.00 0.00 0.00 0.00 0.00 0.00 0.02 0.06 0.15 0.29 0.50 0.79 1.16 1.49 1.50 1.13 0.80 0.65 0.65 0.77 0.93 0.92 0.76 0.62 0.55 0.50 0.48 0.46 0.45 0.42 0.37 0.35 0.35 0.35 0.35 0.36 0.36 0.36 0.35", "r²SCAN, half a hole": "0.00 0.00 0.00 0.00 0.00 0.00 0.00 0.00 0.02 0.05 0.11 0.19 0.29 0.43 0.70 1.14 1.42 1.25 0.96 0.78 0.75 0.92 1.14 1.19 1.05 0.87 0.76 0.68 0.64 0.63 0.60 0.53 0.48 0.45 0.43 0.42 0.41 0.41 0.42 0.41 0.39", "LAK, whole hole": "0.00 0.00 0.00 0.00 0.00 0.00 0.00 0.00 0.02 0.08 0.17 0.32 0.54 0.80 1.11 1.42 1.51 1.20 0.83 0.66 0.63 0.71 0.84 0.86 0.75 0.61 0.53 0.50 0.47 0.46 0.44 0.42 0.38 0.35 0.35 0.34 0.34 0.35 0.35 0.35 0.35"}, "peaks_in_eV_(and_Mb)": {"r²SCAN, whole hole": "535.7 (1.55), 539.2 (0.95)", "r²SCAN, half a hole": "536.0 (1.42), 539.3 (1.20)", "LAK, whole hole": "535.8 (1.53), 539.3 (0.87)"}, "edge_eV": {"r²SCAN, whole hole": 533.39, "r²SCAN, half a hole": 533.79, "LAK, whole hole": 533.28}, "mean_energy_eV": {"r²SCAN, whole hole": 539.12, "r²SCAN, half a hole": 539.77, "LAK, whole hole": 539.07}}, "change_from_the_perfect_film_eV": {"edge": {"r²SCAN, whole hole": 2.02, "r²SCAN, half a hole": 2.58, "LAK, whole hole": 1.95}, "mean energy": {"r²SCAN, whole hole": 0.89, "r²SCAN, half a hole": 1.42, "LAK, whole hole": 0.86}}, "run_times": ["r²SCAN ground state, with core levels and field gradients, in VASP, 2 runs (162 to 163 atoms): 599 to 933 s each on 16 vCPUs (AMD EPYC, Intel Xeon).", "r²SCAN single point with a core hole, and its absorption at that density, in VASP, 2 runs (162 to 163 atoms): 1,913 to 2,312 s each on 16 vCPUs (AMD EPYC).", "r²SCAN single point with half a core hole, and its absorption at that density, in VASP, 2 runs (162 to 163 atoms): 1,285 to 1,466 s each on 16 vCPUs (AMD EPYC, Intel Xeon).", "LAK single point with a core hole, and its absorption at that density, in VASP, 2 runs (162 to 163 atoms): 1,782 to 2,129 s each on 16 vCPUs (AMD EPYC).", "LAK ground state, with core levels and field gradients, in VASP, 2 runs (162 to 163 atoms): 473 to 936 s each on 16 vCPUs (AMD EPYC)."]}